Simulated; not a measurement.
{"formula": "C17H12ClNO", "space_group": "P-1", "property": "Bader charges", "method": {"name": "r²SCAN+rVV10, with Bader's analysis of the density", "program": "our DFT code", "known_error": "In our tests on over 100 crystals, our DFT code's and VASP's mean charges of an element differed by 0.01 e in the median, and by about 0.3 e at most, in perchlorates, where our DFT code's match a calculation with all the electrons."}, "notes": ["Sites are numbered by element in the order of the structure's list, and are given only where an element's atoms differ by 0.05 e or more.", "A Bader charge is not an oxidation state: in a salt it's usually smaller, and in an alloy it also counts how the atoms share the space.", "Our own script averages the atoms' charges, and gives any maximum of the density on a bond between two like atoms of a non-metal or metalloid to those atoms.", "The remaining notes are on the crystal's structure and ground state.", "In a crystal of molecules, the gap in r²SCAN+rVV10 was typically 35 to 45% narrower than by G₀W₀ in our tests."], "structure": {"cell": {"a": 7.114, "b": 8.694, "c": 10.382, "alpha": 93.39, "beta": 95.69, "gamma": 88.73}, "sites": [["C", "2i", 0.0132, 0.2532, 0.0617], ["C", "2i", 0.0336, 0.7374, 0.0731], ["C", "2i", 0.0688, 0.3277, 0.3431], ["C", "2i", 0.0811, 0.3443, 0.857], ["C", "2i", 0.108, 0.3267, 0.4767], ["C", "2i", 0.1697, 0.3269, 0.1221], ["C", "2i", 0.2056, 0.8122, 0.1356], ["C", "2i", 0.2147, 0.8747, 0.2635], ["C", "2i", 0.2163, 0.3287, 0.2632], ["C", "2i", 0.2462, 0.418, 0.9174], ["C", "2i", 0.294, 0.3278, 0.5328], ["C", "2i", 0.3641, 0.822, 0.0673], ["C", "2i", 0.3769, 0.9451, 0.3217], ["C", "2i", 0.4029, 0.3309, 0.3199], ["C", "2i", 0.4405, 0.3294, 0.4536], ["C", "2i", 0.4673, 0.0485, 0.7486], ["C", "2i", 0.4721, 0.109, 0.8754], ["H", "2i", -0.0084, 0.3291, 0.5368], ["H", "2i", 0.0468, 0.3596, 0.7547], ["H", "2i", 0.0765, 0.6667, 0.6995], ["H", "2i", 0.0714, 0.8132, 0.8817], ["H", "2i", 0.0917, 0.8724, 0.3171], ["H", "2i", 0.3253, 0.3313, 0.6373], ["H", "2i", 0.3492, 0.1024, 0.9283], ["H", "2i", 0.3617, 0.7711, 0.9692], ["H", "2i", 0.3806, 0.9963, 0.4194], ["H", "2i", 0.4058, 0.4544, 0.0914], ["H", "2i", 0.4143, 0.6694, 0.5034], ["H", "2i", 0.4809, 0.6671, 0.7398], ["O", "2i", 0.3556, 0.4939, 0.8595], ["N", "2i", 0.2825, 0.4033, 0.0497], ["Cl", "2i", 0.2603, 0.9637, 0.6773]], "relaxed_in": "r²SCAN+rVV10", "starting_structure": "a measured one from the Crystallography Open Database"}, "values": {"mean_charges_e": {"C": 0.09, "H": 0.11, "O": -1.27, "N": -1.35, "Cl": -0.26}, "charges_of_unlike_sites_e": {"C1": 0.0, "C2": -0.01, "C3": -0.04, "C4": -0.03, "C5": -0.04, "C6": 0.46, "C7": 0.0, "C8": -0.03, "C9": -0.01, "C10": 1.37, "C11": -0.04, "C12": -0.03, "C13": 0.02, "C14": -0.04, "C15": -0.03, "C16": 0.03, "C17": 0.02, "H1": 0.04, "H2": 0.06, "H3": 0.07, "H4": 0.07, "H5": 0.07, "H6": 0.08, "H7": 0.08, "H8": 0.08, "H9": 0.08, "H10": 0.53, "H11": 0.05, "H12": 0.09}, "mean_basin_volumes_Å3": {"C": 10.5, "H": 6.1, "O": 17.4, "N": 12.9, "Cl": 30.4}}, "ground_state": {"method": "r²SCAN+rVV10", "program": "our DFT code", "energy_above_hull_meV_per_atom": 215, "magnetic_order": "none"}, "notes_on_the_results": {"notes": ["The remaining notes are on the crystal's structure and ground state.", "Its volume ends 7% smaller than in the measured structure from which it began. The calculation leaves out thermal and zero-point expansion."]}, "run_times": {"this_property": ["Our DFT code, r²SCAN+rVV10 single point with Bader charges (64 atoms, 72 k-points): 58 s on 16 vCPUs (Intel Xeon)."]}}